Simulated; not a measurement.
{"formula": "AgAuTe4", "space_group": "P2/c", "property": "the elastic constants, and the bulk, shear and Young's moduli", "method": {"name": "small strains, starting from the crystal as relaxed in revTPSS", "program": "VASP 6.6.1", "run_in": "revTPSS", "as_run": ["VASP strained the relaxed crystal, in revTPSS."], "in_general": "The cell is strained slightly along each independent direction, its atoms are relaxed, and the elastic constants are read from the stresses, in the ground state's own method and magnetic order. The moduli are Hill's means for a dense polycrystal at 0 K. They say how a perfect crystal gives at first, and nothing of when it yields or breaks. Our DFT code, VASP or ABINIT gives the forces and stresses, and our own scripts fit the constants to them. Outside our DFT code they also relax the atoms, and they correct VASP's stress for its cutoff."}, "notes": ["VASP strained the relaxed crystal, in revTPSS."], "structure": {"cell": {"a": 8.869, "b": 4.455, "c": 10.149, "beta": 124.01}, "sites": [["Ag", "2e", 0, 0.0149, 0.25], ["Au", "2b", 0.5, 0.5, 0], ["Te", "4g", 0.1997, 0.4755, 0.2041], ["Te", "4g", 0.3088, 0.0901, 0.0466]], "relaxed_in": "revTPSS", "starting_structure": "a measured one from the Crystallography Open Database"}, "values": {"bulk_modulus_in_GPa": 35, "shear_modulus_in_GPa": 20, "Young's_modulus_in_GPa": 51}, "notes_on_the_results": {"notes": ["Elastic constants in GPa (atoms relaxed under strains of about 2%, x along a and y in the plane of a and b): C₁₁ = 59.8, C₁₂ = 29.0, C₁₃ = 20.7, C₂₂ = 45.7, C₂₃ = 16.8, C₃₃ = 87.4, C₄₄ = 15.8, C₅₅ = 25.7, C₆₆ = 32.0, C₁₅ = −5.4, C₂₅ = −7.7, C₃₅ = 11.4, C₄₆ = −8.9.", "A polycrystal, by Hill's mean: bulk modulus 35.3 GPa, shear modulus 20.3 GPa, Young's modulus 51.2 GPa, Poisson's ratio 0.26."]}, "run_times": {"this_calculation": ["The learned potential PET-OMat, finite-difference Hessian to precondition DFT's relaxation, 8 runs (12 atoms): 13 to 15 s each on 4 vCPUs (AMD EPYC), summing to 1.9 min.", "VASP, revTPSS relaxation in a fixed cell for the elastic constants, 8 runs (12 atoms, 637 k-points): from 23 min (3 steps) to 3.5 h (13 steps) on 32 vCPUs, summing to 10 h.", "Together these used 332 vCPU-hours."]}}